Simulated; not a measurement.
{"formula": "BaLaAs2Se6", "space_group": "P2_1/c", "property": "electric field gradients and quadrupole couplings", "method": {"name": "r²SCAN+rVV10", "program": "dft", "known_error": "In our tests on 74 crystals, 83 quadrupole couplings of various elements lay typically 10% from the measured ones, and within 25% four times in five, though small ones can be far off."}, "notes": ["The gradients are for atoms at rest. Vzz is the tensor's principal value of largest size. A coupling is the size of eQVzz/h, for the isotope's tabulated quadrupole moment Q (Stone, IAEA, INDC(NDS)-0833, 2021). A site's number counts its element's sites in the structure's order.", "The remaining notes are on the crystal's structure and ground state.", "The gap in r²SCAN+rVV10 is typically 20 to 30% too narrow, by our tests."], "caution": "Some of these results are doubtful; see the notes after them.", "structure": {"cell": {"a": 4.482, "b": 14.9, "c": 16.381, "beta": 93.38}, "sites": [["Ba", "4e", 0.2481, 0.202, 0.1786], ["La", "4e", 0.2853, 0.1316, 0.9079], ["As", "4e", 0.3227, 0.5373, 0.8032], ["As", "4e", 0.3636, 0.6348, 0.0171], ["Se", "4e", 0.1749, 0.0123, 0.0599], ["Se", "4e", 0.2382, 0.163, 0.383], ["Se", "4e", 0.2386, 0.6765, 0.722], ["Se", "4e", 0.2531, 0.7117, 0.4722], ["Se", "4e", 0.2996, 0.0874, 0.5917], ["Se", "4e", 0.3273, 0.5258, 0.2873]], "relaxed_in": "r²SCAN+rVV10", "starting_structure": "a guess, made by putting other elements into another crystal's structure, and relaxing or resizing it with learned potentials"}, "values": {"sites": {"Ba": {"Vzz_1e21_V_per_m2": 6.24, "asymmetry": 0.21, "isotope": "137Ba", "quadrupole_coupling_size_MHz": 35.6, "highest_NQR_line_MHz": 17.9}, "La": {"Vzz_1e21_V_per_m2": -6.47, "asymmetry": 0.87, "isotope": "139La", "quadrupole_coupling_size_MHz": 32.2, "highest_NQR_line_MHz": 6.33}, "As1": {"Vzz_1e21_V_per_m2": -11.8, "asymmetry": 0.28, "Vzz_axis": "at 41° to its shortest bond (to Se)", "isotope": "75As", "quadrupole_coupling_size_MHz": 88.8, "highest_NQR_line_MHz": 45.0}, "As2": {"Vzz_1e21_V_per_m2": -11.8, "asymmetry": 0.49, "Vzz_axis": "at 44° to its shortest bond (to Se)", "isotope": "75As", "quadrupole_coupling_size_MHz": 88.8, "highest_NQR_line_MHz": 46.2}, "Se1": {"Vzz_1e21_V_per_m2": 51.4, "asymmetry": 0.18}, "Se2": {"Vzz_1e21_V_per_m2": 36.6, "asymmetry": 0.09}, "Se3": {"Vzz_1e21_V_per_m2": 29.8, "asymmetry": 0.04}, "Se4": {"Vzz_1e21_V_per_m2": 31.3, "asymmetry": 0.14}, "Se5": {"Vzz_1e21_V_per_m2": -35.1, "asymmetry": 0.44}, "Se6": {"Vzz_1e21_V_per_m2": 35.7, "asymmetry": 0.24}}}, "ground_state": {"method": "r²SCAN+rVV10", "program": "dft", "energy_above_hull_meV_per_atom": 0, "magnetic_order": "none"}, "notes_on_the_results": {"notes": ["By Löwdin's projections, As1's p orbital along the axis of Vzz holds 1.05 electrons, and the two across it 0.87 each on average; As2's p orbital along the axis of Vzz holds 1.05 electrons, and the two across it 0.86 each on average. These counts move charge from anions to cations, so they compare only between sites with like neighbours, and to about 0.03 electron. In our tests an imbalance of under 0.2 electron followed the gradient poorly.", "Where the asymmetry is near 1, Vzz's sign and axis say little."]}, "run_times": {"this_property": ["r²SCAN+rVV10 single point with electric field gradients (40 atoms, 40 k-points): 95 s on 16 vCPUs (Intel Xeon).", "r²SCAN+rVV10 single point (40 atoms, 40 k-points): 2.5 min on 16 vCPUs (Intel Xeon).", "Together these used 66 vCPU-minutes."]}}